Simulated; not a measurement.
{"formula": "NiFeNbO4F2", "space_group": "Pm", "property": "electric field gradients and quadrupole couplings", "method": {"name": "r²SCAN+U (U = 2.4 eV on Ni and 2.5 eV on Fe)", "program": "our DFT code", "known_error": "In our tests on 74 crystals, none a known magnet or with a U, 83 quadrupole couplings lay typically 10% from the measured ones, but small ones can be far off, and in four salts with nearly degenerate d orbitals Fe's Mössbauer splittings were mostly 1.6 to 3 times too large."}, "notes": ["The gradients are for atoms at rest. Vzz is the tensor's principal value of largest size. A coupling is the size of eQVzz/h, for the isotope's tabulated quadrupole moment Q (Stone, IAEA, INDC(NDS)-0833, 2021). A site's number counts its element's sites in the structure's order.", "The gradients are those of the magnetic state, whose order, uneven filling of the orbitals or slight distortion can give a site a gradient or an asymmetry that the structure's symmetry forbids. Where it makes a site's atoms differ, the largest is given. An NQR line leaves out the hyperfine field of that order, which would split it.", "The remaining notes are on the crystal's structure and ground state.", "In our tests on oxides, the gap in r²SCAN with a U missed measured ones by 0.5 eV on average, and was about as often too wide as too narrow.", "r²SCAN+U can choose the wrong magnetic order, or give one to a crystal that really has none."], "caution": "Some of these results are doubtful; see the notes after them.", "values": {"sites": {"Ni1": {"Vzz_1e21_V_per_m2": 1.31, "asymmetry": 0.34, "isotope": "61Ni", "quadrupole_coupling_size_MHz": 5.14, "highest_NQR_line_MHz": 2.62}, "Ni2": {"Vzz_1e21_V_per_m2": -1.06, "asymmetry": 0.3, "isotope": "61Ni", "quadrupole_coupling_size_MHz": 4.14, "highest_NQR_line_MHz": 2.1}, "Fe1": {"Vzz_1e21_V_per_m2": -5.07, "asymmetry": 0.62}, "Fe2": {"Vzz_1e21_V_per_m2": -4.8, "asymmetry": 0.49}, "Nb1": {"Vzz_1e21_V_per_m2": 7.58, "asymmetry": 0.77, "Vzz_axis": "at 90° to its shortest bond (to O)", "isotope": "93Nb", "quadrupole_coupling_size_MHz": 58.7, "highest_NQR_line_MHz": 9.29}, "Nb2": {"Vzz_1e21_V_per_m2": 7.69, "asymmetry": 0.63, "Vzz_axis": "at 89° to its shortest bond (to O)", "isotope": "93Nb", "quadrupole_coupling_size_MHz": 59.5, "highest_NQR_line_MHz": 9.59}, "O1": {"Vzz_1e21_V_per_m2": -4.46, "asymmetry": 0.72, "isotope": "17O", "quadrupole_coupling_size_MHz": 2.76, "highest_NQR_line_MHz": 0.764}, "O2": {"Vzz_1e21_V_per_m2": -4.47, "asymmetry": 0.7, "isotope": "17O", "quadrupole_coupling_size_MHz": 2.77, "highest_NQR_line_MHz": 0.769}, "O3": {"Vzz_1e21_V_per_m2": 4.27, "asymmetry": 0.85, "isotope": "17O", "quadrupole_coupling_size_MHz": 2.64, "highest_NQR_line_MHz": 0.717}, "O4": {"Vzz_1e21_V_per_m2": 4.06, "asymmetry": 0.88, "isotope": "17O", "quadrupole_coupling_size_MHz": 2.51, "highest_NQR_line_MHz": 0.678}, "O5": {"Vzz_1e21_V_per_m2": 1.81, "asymmetry": 0.87, "isotope": "17O", "quadrupole_coupling_size_MHz": 1.12, "highest_NQR_line_MHz": 0.303}, "O6": {"Vzz_1e21_V_per_m2": 2.04, "asymmetry": 0.84, "isotope": "17O", "quadrupole_coupling_size_MHz": 1.26, "highest_NQR_line_MHz": 0.343}, "O7": {"Vzz_1e21_V_per_m2": -3.97, "asymmetry": 0.43, "isotope": "17O", "quadrupole_coupling_size_MHz": 2.46, "highest_NQR_line_MHz": 0.714}, "O8": {"Vzz_1e21_V_per_m2": -4.29, "asymmetry": 0.43, "isotope": "17O", "quadrupole_coupling_size_MHz": 2.65, "highest_NQR_line_MHz": 0.77}, "F1": {"Vzz_1e21_V_per_m2": -9.48, "asymmetry": 0.23}, "F2": {"Vzz_1e21_V_per_m2": -8.79, "asymmetry": 0.54}, "F3": {"Vzz_1e21_V_per_m2": -8.29, "asymmetry": 0.43}, "F4": {"Vzz_1e21_V_per_m2": -9.06, "asymmetry": 0.55}}}, "structure": {"cell": {"a": 4.686, "b": 3.07, "c": 14.023, "beta": 90.35}, "sites": [["Ni", "1a", 0, 0, 0], ["Ni", "1b", 0.4931, 0.5, 0.8321], ["Fe", "1a", 0.9708, 0, 0.6538], ["Fe", "1a", 0.9786, 0, 0.3204], ["Nb", "1b", 0.4832, 0.5, 0.1567], ["Nb", "1b", 0.4764, 0.5, 0.4912], ["O", "1a", 0.3005, 0, 0.2295], ["O", "1a", 0.2993, 0, 0.5651], ["O", "1a", 0.69, 0, 0.1017], ["O", "1a", 0.6852, 0, 0.4361], ["O", "1b", 0.1903, 0.5, 0.3996], ["O", "1b", 0.2021, 0.5, 0.0633], ["O", "1b", 0.7922, 0.5, 0.2669], ["O", "1b", 0.7918, 0.5, 0.6], ["F", "1a", 0.2948, 0, 0.8932], ["F", "1a", 0.6967, 0, 0.7649], ["F", "1b", 0.1833, 0.5, 0.7299], ["F", "1b", 0.7973, 0.5, 0.9303]], "relaxed_in": "r²SCAN+U (U = 2.4 eV on Ni and 2.5 eV on Fe)", "starting_structure": "a calculated one from the Materials Project"}, "ground_state": {"method": "r²SCAN+U", "program": "our DFT code", "energy_above_hull_meV_per_atom": 33, "magnetic_order": "antiferromagnetic"}, "notes_on_the_results": {"notes": ["By Löwdin's projections, Nb1's d orbitals hold 3.01 electrons, and dxy + dx²−y² − (dxz + dyz)/2 − dz² is +0.10, with z along the axis of Vzz; Nb2's d orbitals hold 3.00 electrons, and dxy + dx²−y² − (dxz + dyz)/2 − dz² is +0.11, with z along the axis of Vzz. These counts move charge from anions to cations, so they compare only between sites with like neighbours, and to about 0.03 electron. A positive imbalance makes Vzz more positive, but uneven p orbitals, which aren't counted, often outweigh it.", "The gradient at Ni1 and Ni2 is less sure than the known error says. In our repeats of gradients over 0.3 × 10²¹ V/m² that passed our other checks, our DFT code's and VASP's sizes differed by over a quarter at 17 of 48 sites of Ni and 12 of 44 of Ir, against 4% of all others.", "Where the asymmetry is near 1, Vzz's sign and axis say little."]}, "run_times": {"this_property": ["Our DFT code, r²SCAN+U single point with electric field gradients (36 atoms, 100 k-points, spin-polarised): 5.2 min on 16 vCPUs (AMD EPYC).", "Our DFT code, r²SCAN+U single point (36 atoms, 100 k-points, spin-polarised): 5.2 min on 16 vCPUs (AMD EPYC).", "Together these used 2.8 vCPU-hours."]}}